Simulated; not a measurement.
{"formula": "NaV3Br8", "space_group": "R-3m", "property": "Bader charges", "method": {"name": "r²SCAN+U+rVV10 (U = 1 eV on V), with Bader's analysis of the density", "program": "our DFT code", "known_error": "In our tests on over 100 crystals, our DFT code's and VASP's mean charges of an element differed by 0.01 e in the median, and by about 0.3 e at most, in perchlorates, where our DFT code's match a calculation with all the electrons."}, "notes": ["A Bader charge is not an oxidation state: in a salt it's usually smaller, and in an alloy it also counts how the atoms share the space.", "Our own script averages the atoms' charges, and gives any maximum of the density on a bond between two like atoms of a non-metal or metalloid to those atoms.", "Electrons between the atoms, as in an electride, count as an atom's unless the density has a maximum there.", "The remaining notes are on the crystal's structure and ground state.", "r²SCAN+U+rVV10 can choose the wrong magnetic order, or give one to a crystal that really has none."], "caution": "The crystal's structure or ground state is in some doubt; see the notes after the results.", "structure": {"cell": {"a": 7.708, "c": 18.429}, "sites": [["Na", "3a", 0, 0, 0], ["V", "9e", 0.5, 0, 0], ["Br", "6c", 0, 0, 0.2528], ["Br", "18h", 0.1554, 0.8446, 0.5872]], "relaxed_in": "r²SCAN+U+rVV10 (U = 1 eV on V)", "starting_structure": "a guess, made by putting other elements into another crystal's structure, and relaxing or resizing it with learned potentials"}, "values": {"mean_charges_e": {"Na": 0.85, "V": 1.45, "Br": -0.65}, "mean_basin_volumes_Å3": {"Na": 8.3, "V": 11.6, "Br": 33.9}}, "ground_state": {"method": "r²SCAN+U+rVV10", "program": "our DFT code", "energy_above_hull_meV_per_atom": 21, "magnetic_order": "ferromagnetic"}, "notes_on_the_results": {"notes": ["The remaining notes are on the crystal's structure and ground state.", "The crystal's relaxation began in space group C2/m with 12 atoms in the primitive cell, and ended within 0.03 Å of the higher symmetry of space group R-3m.", "The ground state's Fermi level lies about 0.2 eV below a gap of about 2.1 eV, with 1 hole between them for every 12 atoms.", "The crystal comes out as a metal with its U, which suits insulators: a U favours moments, and an order of charges or orbitals that would open a gap can be missed."]}, "run_times": {"this_property": ["Our DFT code, r²SCAN+U+rVV10 single point with Bader charges (12 atoms, 384 k-points, spin-polarised): 88 s on 16 vCPUs (Intel Xeon)."]}}